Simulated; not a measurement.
{"formula": "KSnSbTe3", "space_group": "P2_1/m", "property": "Mössbauer parameters", "of": {"nucleus": "119Sn"}, "method": {"name": "r²SCAN+rVV10", "program": "dft", "known_error": "In our tests its isomer shifts missed 27 measured ones by 0.12 mm/s on average, and its splittings were typically a quarter off, and too large for tin(II)."}, "notes": ["The parameters are for atoms at rest. Velocities are for the γ ray of 23.87 keV. The splitting has the sign of eQVzz, for the excited level's tabulated quadrupole moment Q of −132 mb (Stone, IAEA, INDC(NDS)-0833, 2021).", "The isomer shift is against CaSnO₃ or SnO₂, from the density at the nucleus by a straight line that is fitted to the measured shifts of 27 sites. How well it ranks similar crystals hasn't been tested.", "Spin–orbit coupling is left out, which can move the gradients at and beside Sn, Sb and Te. In our tests it moved some heavy elements' by next to nothing, and Bi's in Bi₂Se₃ by over half.", "The remaining notes are on the crystal's structure and ground state.", "Without spin–orbit coupling, a narrow gap in r²SCAN+rVV10 of a compound of Sb, Te, Hg or Tl can be too wide as well as too narrow.", "With spin–orbit coupling a gap in r²SCAN+rVV10 is usually too narrow, so it needn't be nearer the real one than the gap without."], "structure": {"cell": {"a": 9.112, "b": 4.369, "c": 11.526, "beta": 108.27}, "sites": [["K", "2e", 0.2283, 0.25, 0.2769], ["Sn", "2e", 0.1288, 0.25, 0.5526], ["Sb", "2e", 0.6363, 0.25, 0.1539], ["Te", "2e", 0.1103, 0.25, 0.796], ["Te", "2e", 0.6104, 0.25, 0.8925], ["Te", "2e", 0.6445, 0.25, 0.4313]], "relaxed_in": "r²SCAN+rVV10", "starting_structure": "a calculated one from the Alexandria database"}, "values": {"sites": {"Sn": {"isomer_shift_mm_per_s": 2.8, "quadrupole_splitting_mm_per_s": 0.79, "Vzz_1e21_V_per_m2": -9.53, "asymmetry": 0.01, "Vzz_axis": "at 47° to its shortest bond (to Te)"}}}, "ground_state": {"method": "r²SCAN+rVV10", "program": "dft", "energy_above_hull_meV_per_atom": 24, "magnetic_order": "none"}, "notes_on_the_results": {"notes": ["By Löwdin's projections, Sn's valence shell holds 1.67 s and 2.26 p electrons, of which the p orbital along the axis of Vzz holds 0.83 electrons, and the two across it 0.72 each on average. These counts move charge from anions to cations, so they compare only between sites with like neighbours, and to about 0.03 electron. In our tests an imbalance of under 0.2 electron followed the gradient poorly. In a few test crystals an s electron was worth about +3.6 mm/s of shift, and a p electron −0.4."]}, "run_times": {"this_property": ["r²SCAN+rVV10 single point with electric field gradients (12 atoms, 96 k-points): 18 s on 16 vCPUs (Intel Xeon).", "r²SCAN+rVV10 single point (12 atoms, 96 k-points): 33 s on 16 vCPUs (Intel Xeon).", "Together these used 14 vCPU-minutes."]}}